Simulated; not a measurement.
{"formula": "HfZrPd2", "space_group": "Amm2", "property": "optical response and colour of a metal", "method": {"name": "r²SCAN", "program": "dft", "known_error": "In our tests on 21 metals, its reflectance near 633 nm missed the measured one by 4 percentage points in the median, but by 19 to 28 in copper, TiN and AuAl₂, and in an earlier test by 38 in VN."}, "notes": ["The spectrum is that of independent particles, without local fields or spin–orbit coupling. The free electrons' damping isn't calculated, but taken as 0.1 eV. The transitions between bands are smeared by 0.1 eV, and their lifetimes, which would smooth peaks and dips, are left out.", "A reflectance is a flat surface's at normal incidence, and the colour is that of its mirror reflection in daylight. They and ε are means over polarisations. The film is free-standing and has that mean ε, and the sunlight is AM1.5G. The sphere is far smaller than the wavelength, and a value for a range is a mean over photon energy.", "The lowest plasmon is taken as the first energy at which ε₁ rises through zero with an ε₂ under 2, or under 5 if that zero is sharp. The strongest peak of energy loss can lie far higher. Over 8 eV ε₁ often grazes zero, so the plasmon can be many eV wide, and another zero could have counted. Its energy hasn't been tested against measurement."], "values": {"unscreened_plasma_energy_of_free_electrons_eV": 3.49, "least_unscreened_plasma_energy_over_polarisations_eV": 3.29, "polarisation_of_plasmon_and_onset": "along b", "lowest_plasmon_eV": 12.78, "interband_onset_eV": null, "reflectance_percent": {"450 nm": 45, "550 nm": 51, "633 nm": 56, "650 nm": 56}, "permittivity_at_633_nm": {"ε1": -3.1, "ε2": 18}, "interband_ε2": {"0.5 eV": 64, "0.75 eV": 55, "1 eV": 45, "1.25 eV": 35, "1.5 eV": 28, "2 eV": 18, "3 eV": 10, "5 eV": 9.7}, "plasmonic_quality_−ε1/ε2_at_633_nm": 0.17, "colour_CIELAB": {"L*": 77, "a*": 1, "b*": 7, "C*": 7}, "sunlight_absorbed_by_an_opaque_piece_percent": 42, "daylight_through_a_10_nm_film_percent": 28, "width_of_hyperbolic_range_eV": 0.0, "absorption_of_a_small_sphere_in_water_um2_per_um3": {"400 to 700 nm": 18, "700 to 1350 nm": 4.9}, "mean_interband_ε2_from_800_to_2500_nm": 44}, "structure": {"cell": {"a": 4.345, "b": 3.331, "c": 10.359}, "sites": [["Hf", "2a", 0, 0, 0], ["Zr", "2b", 0.5, 0, 0.2827], ["Pd", "2a", 0, 0, 0.73], ["Pd", "2b", 0.5, 0, 0.5516]], "relaxed_in": "r²SCAN", "starting_structure": "a calculated one from the Open Quantum Materials Database"}, "ground_state": {"method": "r²SCAN", "program": "dft", "energy_above_hull_meV_per_atom": 0, "magnetic_order": "none"}, "notes_on_the_results": {"notes": ["The free electrons' plasma energy is 3.49 eV (3.3 along a, 3.8 along b and 3.4 along c). The plasmon is given for light polarised along b, where the crystal conducts best. That polarisation's ε₁ first rises through zero at 0.44 eV, but with an ε₂ of 102 that is too damped to count as a plasmon. The lowest zero that is sharp, or has little loss, is the plasmon at 12.78 eV.", "Up to 8 eV, the mean ε₂ of the transitions between bands has local peaks of 64 at 0.5 eV and 13 at 4.5 eV. For light polarised along b, the ε₂ of the transitions between bands is already over 1 at 0.3 eV, the lowest energy that is looked at, so no onset is given. A clear window, in which it stays under 1 just above the plasmon, is looked for only where the plasmon lies under 5 eV.", "At 633 nm, depending on the polarisation, it reflects 53% along a, 61% along b and 54% along c, a contrast of 8 points.", "The absorption of a small sphere of it in water has no strong, clear peak between 0.5 and 5 eV, but rises to 51 μm² per μm³ by 5 eV. The sphere's plasmon needs ε₁ near −3.5 and a small ε₂.", "From 2.35 eV to 3.24 eV, ε₁ is negative for one polarisation and positive for another, and that is the widest of several such stretches. But to count as hyperbolic it has to be larger in size than ε₂ in both, and no such range is 0.05 eV wide. Within that stretch it comes nearest at 2.64 eV, where ε is 5.2 + 11i along a, −4.6 + 13i along b and −1.5 + 9.6i along c."]}, "run_times": {"this_property": ["r²SCAN single point with independent-particle optics (4 atoms, 756 k-points, 378-point k-mesh for the optics, 81 bands, k·p interpolation between the k-points): 65 s on 4 vCPUs (AMD EPYC)."]}}